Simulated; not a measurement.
{"formula": "MgHfZr2", "space_group": "R-3m", "property": "Bader charges", "method": {"name": "r²SCAN, with Bader's analysis of an all-electron density by linearised augmented plane waves (LAPW), on the structure that was relaxed by PAW", "program": "The DFT code, after a first analysis in the DFT code", "known_error": "LAPW is used since a first analysis by PAW showed a very flat density between the atoms. There a small change of the density can create, remove or multiply the electrons outside the atoms, and the DFT code warns that even a small error or strain can change an atom's charge by over 1 e. We give no figure for LAPW's own error, and these values are for one functional, one volume and one k-mesh, and for its default basis. A larger basis can still change or remove a faint maximum."}, "notes": ["A Bader charge is not an oxidation state: in a salt it's usually smaller, and in an alloy it also counts how the atoms share the space.", "Our own script averages the atoms' charges, and gives any maximum of the density on a bond between two like atoms of a non-metal or metalloid to those atoms.", "Electrons between the atoms, as in an electride, count as an atom's unless the density has a maximum there.", "The values leave out spin–orbit coupling."], "structure": {"cell": {"a": 3.195, "c": 31.375}, "sites": [["Mg", "3a", 0, 0, 0], ["Hf", "3b", 0, 0, 0.5], ["Zr", "6c", 0, 0, 0.2474]], "relaxed_in": "r²SCAN", "starting_structure": "a calculated one from the Alexandria database"}, "values": {"mean_charges_e": {"Mg": 0.95, "Hf": 0.14, "Zr": -0.53}, "mean_basin_volumes_Å3": {"Mg": 12.4, "Hf": 21.8, "Zr": 29.0}, "electrons_outside_the_atoms_per_formula_unit": 0.03}, "ground_state": {"method": "r²SCAN", "program": "dft", "energy_above_hull_meV_per_atom": 82, "magnetic_order": "none"}, "notes_on_the_results": {"notes": ["The density has maxima away from the nuclei, whose 0.03 electrons per formula unit belong to no atom.", "Those maxima are faint: on the way to a nearby nucleus the density falls by at most 0.0056%. The charges of a formula unit's atoms add up to the electrons outside the atoms, and so depend on them too.", "A run by PAW on the same build, with a cutoff of 700 eV, has 0.04 electrons per formula unit outside the atoms, and the same charges within 0.01 e."]}, "run_times": {"this_property": ["r²SCAN single point with Bader charges (4 atoms, 2,646 k-points): 78 s on 4 vCPUs (Intel Xeon).", "r²SCAN all-electron LAPW single point with Bader charges (4 atoms, 2,646 k-points): 4.3 min on 4 vCPUs (Intel Xeon).", "r²SCAN single point with Bader charges (4 atoms, 2,646 k-points, 700 eV cutoff): 29 s on 4 vCPUs (Intel Xeon).", "Together these used 24 vCPU-minutes."]}}